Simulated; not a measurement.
{"film": "amorphous SrTiO₃", "guest": "Sb", "method": "Plane-wave PAW DFT in our DFT code, at Γ, in fixed periodic cells with one added atom of the guest. Many starts were proposed by a learned potential, and r²SCAN found every structure here, with a cutoff of 330 eV, coarse grids and a held total spin. Energies are single points at those structures, with a free spin and the program's search for lower electronic states, in r²SCAN, r²SCAN+rVV10 and PBEsol at 570 eV, and in HSE06 and DD-PBE0 at 510 eV. (The cutoffs are smooth, and the program's warnings quote their upper ends, 10% higher.) Another method may prefer another site, spin or path than r²SCAN's. DD-PBE0 is PBE0 with 1/ε∞ of exact exchange, here 0.26. A full shell with a wide gap was tested for a magnetic state only in r²SCAN. There is no spin–orbit coupling, and no thermal or zero-point term. A cell's highest filled and lowest empty Kohn–Sham levels are given where they lie at the guest, shifted for its images, which can put them outside the gap.", "cells": "The film is modelled by 6 periodic cells, with no surface, which were chosen from 8 for a low energy and a wide gap. First the learned potential PET-MAD-S 1.6 quenched them from the melt at a median rate of about 60 K/ps, with springs to keep hot anions from pairing. r²SCAN, in an earlier build of our DFT code, then aged each by keeping whichever of over 100 local disturbances lowered it, and r²SCAN+rVV10 relaxed it to zero stress. This record uses 2 of them.", "check_against_measurements": "We found no measured energy of solution or charge level to check these against. Ten ions' bonds in silica, two silicate glasses and As₂Se₃ were a mean of 3.7% from those in X-ray absorption, and mostly too long, which missed our mark of 3%. The measured ions have compensating charges nearby, which these lack, and six are in a glass of another composition.", "known_errors": "Cells scatter by a median 0.14 eV, and in 10 trials another seed's first search moved the stablest energy by a mean of 0.15 eV (each about 6% of a typical one), and at worst by 0.65 eV. In cells four times as large, 9 energies at charge +1 moved by a mean of 0.02 eV (about 1%), 16 at +2 by 0.10 eV (2%), and 10 at higher charges by 0.25 eV (5%), and at worst by 0.53 eV. About a tenth of charged sites have a potential that is centred away from the guest, and can be further off. VASP's r²SCAN, at the same structures, differed from 21 energies of solution by a mean of 0.04 eV (1.5%). A search twice as hard found a site over 0.1 eV lower for 16 of 81 charges, and ended that much higher for 3. Real films have rarer and deeper sites, and other defects, than a few small cells do, and their density may differ.", "film_alone": {"atoms_in_a_cell": {"O": 63, "Sr": 21, "Ti": 21}, "density_g_per_cm3": 4.22, "r²SCAN_permittivity_at_Γ_as_a_median_of_three_cells": {"static": 15.32, "optical": 3.8}, "gap_at_Γ_eV": {"r²SCAN": 3.57, "r²SCAN+rVV10": 3.56, "PBEsol": 3.17, "HSE06": 4.8, "DD-PBE0": 5.67}}, "definitions": "An energy of solution is that of moving one atom from its own crystal (rhombohedral Sb, relaxed in each semilocal method on a dense mesh), or from the vacuum, to the lowest site found in a cell. Any electrons go to or from the middle of that method's gap. A real contact sets another Fermi level, and each eV higher adds the charge × 1 eV, so a negative energy needn't mean that the metal dissolves. A charge is the whole cell's, and needn't be the guest's oxidation state. Its images are corrected by Kumagai and Oba's scheme. Charges from −1 to +5 were tried. A learned potential relaxed over 100 starts in a cell, in its voids and its bonds, and at each charge r²SCAN relaxed the lowest few and some others. In cell 1 r²SCAN also started from low sites found there for Mo, Pt and Tl. In cell 2 r²SCAN also started from low sites found there for V, Tl and Sn. The guest replaces no atom, so a slow reaction with the film could end lower. A charge has values only if r²SCAN leaves no loose electron, hole or spin in the film in at least half of the cells, though the film's own bonds may take up or give a pair of electrons. A level under 0 or over the gap lies in a band. Two of the film's atoms count as bonded up to 0.33 Å over their covalent radii's sum, unless both are Si, Ge, B or P and they share two or more N, O or C neighbours. A bond is listed as broken or made only if their distance also changes by over 0.5 Å, and a metal's contacts with metals, Si or Ge aren't listed.", "stablest_charge_at_mid-gap": {"r²SCAN": "+3", "r²SCAN+rVV10": "+3", "PBEsol": "+3", "HSE06": "+3", "DD-PBE0": "+3"}, "its_mean_energy_of_solution_eV": {"from_its_crystal": {"r²SCAN": 0.23, "r²SCAN+rVV10": 0.01, "PBEsol": 0.29}, "from_the_free_atom": {"r²SCAN": -2.31, "r²SCAN+rVV10": -2.78, "PBEsol": -2.81, "HSE06": -2.42, "DD-PBE0": -2.49}}, "references'_moments_μB": {"the_free_atom": 3.0}, "mean_charge_levels_over_the_valence_edge_eV": {"r²SCAN": {"+5/+3": 0.98, "+3/+1": 2.42, "+1/−1": 2.73}, "r²SCAN+rVV10": {"+5/+3": 0.97, "+3/+1": 2.4, "+1/−1": 2.71}, "PBEsol": {"+5/+3": 0.67, "+3/+1": 2.14, "+1/−1": 2.47}, "HSE06": {"+5/+3": 1.7, "+3/+1": 3.14, "+1/−1": 3.51}, "DD-PBE0": {"+5/+3": 2.14, "+3/+1": 3.59, "+1/−1": 3.96}}, "methods_agree_on": {"the_stablest_charge": true, "the_sign_from_its_crystal": true, "the_sign_from_the_free_atom": true}, "by_charge": {"+1": {"mean_from_its_crystal_eV": {"r²SCAN": 1.5, "r²SCAN+rVV10": 1.25, "PBEsol": 1.39}, "mean_from_the_free_atom_eV": {"r²SCAN": -1.04, "r²SCAN+rVV10": -1.54, "PBEsol": -1.71, "HSE06": -0.94, "DD-PBE0": -0.98}, "r²SCAN_lowest_sites": {"cell 1": {"charge_correction_in_that_eV": 0.03, "film's_bonds_changed": {"broken": {"Sr–O": 8}, "made": {"Sr–O": 6}}, "neighbours_Å": "O 2.10, O 2.11, Sr 3.51", "guest's_Bader_charge_e": 0.66, "cell's_moment_μB": 0, "highest_filled_level": {"over_the_film's_valence_edge_eV": 2.14, "share_on_the_guest": 0.57}}, "cell 2": {"from_its_crystal_eV": 1.69, "charge_correction_in_that_eV": 0.07, "film's_bonds_changed": {"broken": {"Sr–O": 3}, "made": {"Sr–O": 3}}, "guest's_Bader_charge_e": 0.7, "cell's_moment_μB": 0, "highest_filled_level": {"over_the_film's_valence_edge_eV": 1.83, "share_on_the_guest": 0.55}}}}, "+2": {"mean_from_its_crystal_eV": {"r²SCAN": 1.01, "r²SCAN+rVV10": 0.77, "PBEsol": 1.02}, "mean_from_the_free_atom_eV": {"r²SCAN": -1.53, "r²SCAN+rVV10": -2.02, "PBEsol": -2.08, "HSE06": -1.49, "DD-PBE0": -1.54}, "r²SCAN_lowest_sites": {"cell 1": {"charge_correction_in_that_eV": 0.24, "film's_bonds_changed": {"broken": {"Sr–O": 10}, "made": {"Sr–O": 8}}, "neighbours_Å": "O 2.04, O 2.11, O 2.32", "guest's_Bader_charge_e": 1.28, "cell's_moment_μB": 1.0, "guest's_Hirshfeld_moment_μB": 0.57, "highest_filled_level": {"over_the_film's_valence_edge_eV": 1.58, "share_on_the_guest": 0.52}, "lowest_empty_level": {"over_the_film's_valence_edge_eV": 2.89, "share_on_the_guest": 0.46}}, "cell 2": {"from_its_crystal_eV": 1.44, "charge_correction_in_that_eV": 0.32, "film's_bonds_changed": {"broken": {"Sr–O": 1}}, "neighbours_Å": "O 1.98, O 2.04, Sr 3.46, Sr 3.71", "guest's_Bader_charge_e": 1.29, "cell's_moment_μB": 1.0, "guest's_Hirshfeld_moment_μB": 0.56, "highest_filled_level": {"over_the_film's_valence_edge_eV": 1.34, "share_on_the_guest": 0.5}, "lowest_empty_level": {"over_the_film's_valence_edge_eV": 2.63, "share_on_the_guest": 0.41}, "atoms_within_3.6_Å_of_the_guest_xyz": "O -0.33 -0.87 1.74; O 1.80 -0.86 -0.42; O 1.69 1.67 -1.18; O -1.97 1.57 0.98; Ti 2.27 0.10 -2.03; O 0.30 1.54 2.66; Ti -1.43 0.82 2.70; O 0.39 -3.09 -0.95; O -2.43 1.41 -1.75; Sr -3.42 -0.45 0.15; Sr 0.69 3.27 0.89; O 2.63 -0.17 2.27; O -2.40 -1.66 -1.90; Ti 1.16 -0.38 3.26; O 1.08 0.13 -3.38"}}}, "+3": {"mean_from_its_crystal_eV": {"r²SCAN": 0.23, "r²SCAN+rVV10": 0.01, "PBEsol": 0.29}, "mean_from_the_free_atom_eV": {"r²SCAN": -2.31, "r²SCAN+rVV10": -2.78, "PBEsol": -2.81, "HSE06": -2.42, "DD-PBE0": -2.49}, "r²SCAN_lowest_sites": {"cell 1": {"charge_correction_in_that_eV": 0.7, "film's_bonds_changed": {"broken": {"Sr–O": 11}, "made": {"Sr–O": 7}}, "neighbours_Å": "O 2.05, O 2.06, O 2.06, O 2.15", "guest's_Bader_charge_e": 1.85, "cell's_moment_μB": 0, "highest_filled_level": {"over_the_film's_valence_edge_eV": -0.44, "share_on_the_guest": 0.26}}, "cell 2": {"from_its_crystal_eV": 0.58, "charge_correction_in_that_eV": 0.73, "film's_bonds_changed": {"broken": {"Ti–O": 1, "Sr–O": 1}, "made": {"Sr–O": 1, "Ti–O": 1}}, "neighbours_Å": "O 1.95, O 1.99, O 2.00, Sr 3.54", "guest's_Bader_charge_e": 1.86, "cell's_moment_μB": 0}}}, "+4": {"mean_from_its_crystal_eV": {"r²SCAN": 1.78, "r²SCAN+rVV10": 1.56, "PBEsol": 1.86}, "mean_from_the_free_atom_eV": {"r²SCAN": -0.76, "r²SCAN+rVV10": -1.23, "PBEsol": -1.24, "HSE06": -0.89, "DD-PBE0": -0.95}, "r²SCAN_lowest_sites": {"cell 1": {"charge_correction_in_that_eV": 0.93, "film's_bonds_changed": {"broken": {"Sr–O": 46, "Ti–O": 13}, "made": {"Sr–O": 40, "Ti–O": 15}}, "neighbours_Å": "O 2.00, O 2.01, O 2.07, O 2.15, O 2.33, O 2.36", "guest's_Bader_charge_e": 2.46, "cell's_moment_μB": 1.0, "guest's_Hirshfeld_moment_μB": 0.27, "highest_filled_level": {"over_the_film's_valence_edge_eV": 1.5, "share_on_the_guest": 0.26}, "lowest_empty_level": {"over_the_film's_valence_edge_eV": 2.1, "share_on_the_guest": 0.24}, "atoms_within_3.6_Å_of_the_guest_xyz": "O -0.04 1.83 0.81; O -1.32 -0.75 1.32; O -1.33 0.18 -1.58; O 1.72 -0.59 1.14; O 0.12 -2.25 -0.59; O 1.58 -0.08 -1.75; Ti 1.59 -2.03 -1.59; Ti -1.03 0.00 3.10; Sr -1.00 2.97 -1.22; Sr 2.16 1.49 2.20; Sr -2.38 -2.14 -1.38"}, "cell 2": {"from_its_crystal_eV": 2.59, "charge_correction_in_that_eV": 1.42, "film's_bonds_changed": {"broken": {"Sr–O": 1}, "made": {"Sr–O": 1, "Ti–O": 1}}, "neighbours_Å": "O 1.98, O 1.98, O 1.99, O 2.15, O 2.16", "guest's_Bader_charge_e": 2.36, "cell's_moment_μB": 1.0, "guest's_Hirshfeld_moment_μB": 0.33, "highest_filled_level": {"over_the_film's_valence_edge_eV": -0.07, "share_on_the_guest": 0.31}, "lowest_empty_level": {"over_the_film's_valence_edge_eV": 0.94, "share_on_the_guest": 0.3}}}}, "+5": {"mean_from_its_crystal_eV": {"r²SCAN": 1.84, "r²SCAN+rVV10": 1.64, "PBEsol": 2.12}, "mean_from_the_free_atom_eV": {"r²SCAN": -0.7, "r²SCAN+rVV10": -1.15, "PBEsol": -0.97, "HSE06": -1.01, "DD-PBE0": -1.1}, "r²SCAN_lowest_sites": {"cell 1": {"charge_correction_in_that_eV": 1.57, "film's_bonds_changed": {"broken": {"Sr–O": 47, "Ti–O": 14}, "made": {"Sr–O": 39, "Ti–O": 15}}, "guest's_Bader_charge_e": 3.04, "cell's_moment_μB": 0, "atoms_within_3.6_Å_of_the_guest_xyz": "O 0.02 1.79 0.71; O -1.34 0.22 -1.43; O -1.29 -0.67 1.35; O 1.58 -0.50 1.14; O 1.39 0.18 -1.50; O 0.11 -2.02 -0.56; Ti 1.66 -1.87 -1.54; Ti -1.03 0.19 3.09; Sr -1.12 3.07 -1.05; Sr 2.13 1.60 2.20; Sr -2.43 -2.09 -1.29; Ti 0.80 0.52 -3.44"}, "cell 2": {"from_its_crystal_eV": 3.46, "charge_correction_in_that_eV": 2.18, "film's_bonds_changed": {"broken": {"Sr–O": 5}, "made": {"Sr–O": 2, "Ti–O": 1}}, "guest's_Bader_charge_e": 2.92, "cell's_moment_μB": 0, "lowest_empty_level": {"over_the_film's_valence_edge_eV": 1.78, "share_on_the_guest": 0.25}, "atoms_within_3.6_Å_of_the_guest_xyz": "O 0.50 -1.23 -1.38; O 1.39 -0.56 1.23; O -1.36 -1.11 0.83; O 0.37 1.22 -1.49; O -0.56 1.25 1.42; Ti -0.04 -0.83 2.74; Ti 1.20 -0.14 -2.90; Ti -2.59 0.42 1.76; O -3.08 1.30 0.20; Sr -0.63 3.39 0.16; O 2.83 2.06 -0.36; Sr 3.55 -0.26 -0.17"}}}}, "doubts": ["Some of these results are doubtful; see the notes after them."], "notes_on_the_results": {"doubts": ["At charge +5, the cells' sites rank quite differently in PBEsol than in r²SCAN, so the mean there is probably too high, and its levels unsure."]}, "run_times": ["the guest's starting places, by geometry alone, 2 runs: 5 to 11 s each on 4 vCPUs (AMD EPYC 9755).", "relaxations with a learned potential, and not DFT, 28 runs (106 atoms): 4 to 22 s each on one shared H100.", "relaxations at each charge, in r²SCAN at the searches' cutoff, in our DFT code, 2 runs (106 atoms): 217 to 254 s each on one H100.", "relaxations at each charge, in r²SCAN at the searches' cutoff, in our DFT code, 14 runs (106 atoms): 286 to 1,878 s each on 4 vCPUs (AMD EPYC 9755).", "relaxations of the film with the guest taken out, in r²SCAN at the searches' cutoff, in our DFT code, 4 runs (105 atoms): 349 to 1,065 s each on 4 vCPUs (AMD EPYC 9755).", "single points in r²SCAN, with the search for lower states, in our DFT code, 4 runs (105 atoms): 97 to 389 s each on 8 vCPUs (AMD EPYC 9755).", "single points in r²SCAN, then r²SCAN+rVV10, then PBEsol, with the search for lower states, in our DFT code, 16 runs (105 to 106 atoms): 117 to 648 s each on 8 vCPUs (AMD EPYC, AMD EPYC 9755).", "single points in HSE06, then DD-PBE0, with the search for lower states, in our DFT code, 2 runs (105 atoms): 17 to 21 s each on one H200.", "single points in HSE06, then DD-PBE0, with the search for lower states, in our DFT code, 14 runs (106 atoms): 17 to 65 s each on one H100.", "the free atom in r²SCAN, in our DFT code (1 atoms): 38 s on 8 vCPUs (AMD EPYC).", "the free atom in r²SCAN+rVV10, in our DFT code (1 atoms): 64 s on 8 vCPUs (AMD EPYC).", "the free atom in PBEsol, in our DFT code (1 atoms): 25 s on 8 vCPUs (AMD EPYC).", "the free atom in HSE06, in our DFT code (1 atoms): 30 s on 8 vCPUs (AMD EPYC).", "the free atom in DD-PBE0, in our DFT code (1 atoms): 37 s on 8 vCPUs (AMD EPYC 9755).", "the guest's own crystal, relaxed in r²SCAN, in our DFT code (2 atoms): 23 s on 8 vCPUs (AMD EPYC).", "the guest's own crystal, relaxed in r²SCAN+rVV10, in our DFT code (2 atoms): 21 s on 8 vCPUs (AMD EPYC).", "the guest's own crystal, relaxed in PBEsol, in our DFT code (2 atoms): 15 s on 8 vCPUs (AMD EPYC)."]}